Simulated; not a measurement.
{"film": "amorphous InGaZnO₄ of low density (4.75 g/cm³)", "defect": "an oxygen vacancy", "method": "Plane-wave PAW DFT in VASP 6.6.1, with the potentials In_d, Ga_d_GW, Zn, O and H, at 450 eV, in a periodic amorphous cell of about 72 metal atoms, made self-consistent at the one k-point (¼, ¼, ¼). Each run begins with a rough one in PBEsol, which in a charged cell gives a BRMIX warning, as it starts from neutral atoms. Every run is a single point at a structure that r²SCAN relaxed in our DFT code, in a cell that a learned potential had quenched. A defect's structure is a minimum from a search about one site. It needn't be the lowest there, nor its charge the stable one. The cell has one defect for about 100 O, and a uniform background cancels any charge. Its O are matched to the perfect film's by the least movement, which also names any vacant site, and a distance from the defect is from the nearest of that site and its H. The O K edge is the absorption of X-rays by one O's 1s electron, in the dipole approximation, as the mean of three polarisations. The cell is made self-consistent, without spin, with a whole 1s electron or half of one taken from that O and from the cell, in the meta-GGA r²SCAN or LAK. With that density held, the empty levels are found at four special k-points. A line's energy is its level, plus the cost in total energy of the whole hole in the same functional, plus one constant for each method, which puts crystalline ZnO's highest peak at 537.6 eV, the median of seven published spectra, which span 1.1 eV. Lines are Gaussians, 1 eV wide at half height, and there are no vibrations or excitations of a second electron. Everything is for 528 to 548 eV. The edge is where the cross-section first reaches 0.25 Mb, the mean energy is weighted by it, and a peak is a maximum that stands out by 3% of the highest. An initial-state shift is the depth of r²SCAN's 1s level with no hole, less the mean in the perfect cell. For that, the levels of the half of the atoms that lie furthest from the defect are aligned with the perfect cell's. The O is the hydroxyl's, or at a vacancy the one within 4 Å whose level the vacancy changes most, up or down. It's compared with the O at the same site of the perfect film. A film's spectrum would be the mean over all its O. The initial-state shifts aren't corrected for the charged defect's periodic images or background. In, Ga and Zn count as bonded to O within 2.65, 2.35 and 2.5 Å, and to H within 2.45, 2.2 and 2.25, and H to O within 1.3.", "film's_making": "The film is modelled by 8 cubic, periodic and stoichiometric cells of 168 atoms, with no surface and no hydrogen of their own. A learned potential cooled each from a melt, at 10 K/ps from 1,900 to 700 K, in a swollen box that it then released, which left it less dense, with wider voids. r²SCAN relaxed the cells to zero pressure, though a cube keeps a shear stress of about 1 GPa, and aged them: it put a vacancy (neutral, and +2) or a proton at each O, or a hydride beside each metal atom, relaxed, undid that and relaxed again, and kept any form that was over 0.04 eV lower with no O–O or metal–metal bond. A wider search can still find lower ones. A sputtered or ALD film isn't made so, and its structure may differ.", "known_errors": "At three sites in r²SCAN with a whole hole, a 3×3×3 mesh in place of the four k-points changed the cross-section by 1% on average, and moved the edge and peaks by at most 0.1 eV, though a faint peak can come or go. No larger cell was tried, and no second code has repeated a spectrum.", "lab_check": "Six measured peaks of crystalline β-Ga₂O₃, In₂O₃ and Mg(OH)₂ were compared with our nearest ones. On the scale that we had fixed beforehand, from the highest peaks of ZnO and MgO, r²SCAN's with a whole hole were 1.0 eV off on average, or 30% of the peaks' spacing, which misses our bar of 15%. That matched different peaks of MgO, so after seeing the spectra we set the scale here on ZnO alone. On it the miss is 0.5 eV (15%) with a whole hole in either functional, which is no fresh test. Half a hole does as well on the oxides, but gives no separate first peak in the hydroxide. The heights weren't checked, and we found no measured spectrum of a film like these or of a defect.", "series": "O K edges: oxygen vacancies in amorphous InGaZnO₄ of low density (4.75 g/cm³)", "cell": {"name": "cell 1, site 143", "atoms_with_no_defect": "In24 Ga24 Zn24 O96", "side_Å": 13.92, "film's_density_g/cm³": 4.75}, "charge": "+2", "metals_about_the_vacant_site_in_the_perfect_film": "In3", "atoms_within_4_Å_of_the_defect_or_described_below,_by_their_numbers_in_this_cell,_xyz_in_Å": "the vacant site: 0.00 0.00 0.00; O 161: -1.94 -0.48 1.30; In 22: -1.19 1.35 1.63; O 98: -1.63 -0.77 -1.85; In 14: -0.32 0.89 -2.44; O 132: 1.21 2.03 -1.54; In 19: -2.09 -1.98 -0.13; Zn 62: 2.67 1.46 -0.48; O 82: -2.10 2.54 0.20; O 124: 0.33 2.79 1.92; O 72: -0.85 -3.35 -1.11; O 137: 0.39 -0.70 -3.56; O 123: 3.05 1.53 1.38; O 101: 3.17 -1.78 -1.42; O 121: -1.60 2.52 -2.60; In 7: -0.61 -2.48 -3.04", "about_this_form": ["A wider search in r²SCAN has since found a lower form at this site and charge."], "O": "atom 161", "is": "the most changed O within 4 Å", "neighbours_(and_how_many_O_each_metal_has)": "Zn at 1.92 Å (4 O), In at 2.00 Å (4 O), In at 2.08 Å (5 O)", "from_the_defect_Å": 2.39, "in_the_perfect_film": "Zn at 1.84 Å (4 O), In at 2.04 Å (5 O), In at 2.05 Å (5 O)", "moved_from_there_Å": 0.4, "initial-state_shift_in_r²SCAN_eV": 0.52, "of_which_the_change_from_the_perfect_film_eV": 1.03, "absorption_in_the_perfect_film": {"cross-section_in_Mb_at_every_0.5_eV_from_528_eV": {"r²SCAN, whole hole": "0.00 0.00 0.00 0.00 0.02 0.08 0.16 0.29 0.52 0.77 0.85 0.82 0.73 0.71 0.73 0.65 0.59 0.58 0.61 0.58 0.52 0.48 0.52 0.58 0.62 0.59 0.49 0.46 0.47 0.46 0.43 0.41 0.42 0.44 0.45 0.46 0.45 0.41 0.41 0.43 0.43", "r²SCAN, half a hole": "0.00 0.00 0.00 0.01 0.05 0.12 0.18 0.29 0.48 0.70 0.78 0.79 0.83 0.86 0.86 0.80 0.71 0.69 0.70 0.67 0.61 0.60 0.63 0.68 0.73 0.68 0.62 0.60 0.58 0.54 0.50 0.49 0.50 0.51 0.53 0.53 0.49 0.47 0.48 0.48 0.47", "LAK, whole hole": "0.00 0.00 0.00 0.01 0.04 0.10 0.18 0.34 0.60 0.79 0.82 0.77 0.68 0.69 0.72 0.66 0.58 0.57 0.58 0.55 0.48 0.45 0.49 0.53 0.57 0.54 0.47 0.46 0.46 0.44 0.42 0.40 0.41 0.43 0.45 0.46 0.43 0.41 0.42 0.44 0.43"}, "peaks_in_eV_(and_Mb)": {"r²SCAN, whole hole": "533.0 (0.85), 534.9 (0.73), 537.0 (0.61), 540.1 (0.63), 545.6 (0.47)", "r²SCAN, half a hole": "534.8 (0.86), 540.0 (0.73), 545.2 (0.54)", "LAK, whole hole": "532.8 (0.82), 535.0 (0.72), 540.0 (0.57), 545.4 (0.46)"}, "edge_eV": {"r²SCAN, whole hole": 531.39, "r²SCAN, half a hole": 531.34, "LAK, whole hole": 531.27}, "mean_energy_eV": {"r²SCAN, whole hole": 538.75, "r²SCAN, half a hole": 538.91, "LAK, whole hole": 538.68}}, "absorption_with_the_defect": {"cross-section_in_Mb_at_every_0.5_eV_from_528_eV": {"r²SCAN, whole hole": "0.00 0.00 0.00 0.00 0.04 0.19 0.29 0.34 0.53 0.59 0.71 0.86 0.88 0.82 0.78 0.87 0.83 0.68 0.59 0.51 0.49 0.48 0.42 0.40 0.43 0.44 0.44 0.43 0.40 0.39 0.42 0.46 0.45 0.43 0.43 0.42 0.40 0.40 0.41 0.39 0.37", "r²SCAN, half a hole": "0.00 0.00 0.00 0.00 0.04 0.17 0.30 0.45 0.53 0.55 0.66 0.74 0.84 0.87 0.98 1.12 1.08 0.94 0.77 0.66 0.65 0.59 0.52 0.52 0.53 0.53 0.52 0.49 0.47 0.48 0.52 0.52 0.49 0.50 0.51 0.48 0.48 0.47 0.44 0.41 0.41", "LAK, whole hole": "0.00 0.00 0.00 0.01 0.11 0.27 0.25 0.36 0.52 0.59 0.75 0.84 0.86 0.80 0.80 0.85 0.73 0.62 0.54 0.50 0.50 0.47 0.41 0.40 0.42 0.41 0.40 0.40 0.38 0.38 0.40 0.43 0.43 0.42 0.42 0.41 0.40 0.42 0.40 0.37 0.35"}, "peaks_in_eV_(and_Mb)": {"r²SCAN, whole hole": "533.8 (0.88), 535.6 (0.88), 540.4 (0.44), 543.6 (0.46)", "r²SCAN, half a hole": "535.6 (1.12), 543.2 (0.53)", "LAK, whole hole": "530.6 (0.28), 534.0 (0.86), 535.4 (0.85), 543.7 (0.43)"}, "edge_eV": {"r²SCAN, whole hole": 530.7, "r²SCAN, half a hole": 530.8, "LAK, whole hole": 530.41}, "mean_energy_eV": {"r²SCAN, whole hole": 538.41, "r²SCAN, half a hole": 538.56, "LAK, whole hole": 538.3}}, "change_from_the_perfect_film_eV": {"edge": {"r²SCAN, whole hole": -0.7, "r²SCAN, half a hole": -0.54, "LAK, whole hole": -0.86}, "mean energy": {"r²SCAN, whole hole": -0.34, "r²SCAN, half a hole": -0.35, "LAK, whole hole": -0.38}}, "run_times": ["r²SCAN ground state, with core levels and field gradients, in VASP, 2 runs (167 to 168 atoms): 588 to 685 s each on 16 vCPUs (AMD EPYC, Intel Xeon).", "r²SCAN single point with a core hole, and its absorption at that density, in VASP, 2 runs (167 to 168 atoms): 2,610 to 3,416 s each on 16 vCPUs (AMD EPYC, Intel Xeon).", "r²SCAN single point with half a core hole, and its absorption at that density, in VASP, 2 runs (167 to 168 atoms): 3,759 to 8,876 s each on 16 vCPUs (AMD EPYC).", "LAK single point with a core hole, and its absorption at that density, in VASP, 2 runs (167 to 168 atoms): 2,339 to 2,617 s each on 16 vCPUs (AMD EPYC).", "LAK ground state, with core levels and field gradients, in VASP, 2 runs (167 to 168 atoms): 886 to 1,004 s each on 16 vCPUs (AMD EPYC)."]}